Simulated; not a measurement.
{"formula": "MgNi2Pt9", "space_group": "P4/mmm", "property": "magnetic ground state among collinear orders", "method": {"name": "r²SCAN", "program": "dft", "known_error": "On metals of V to Ni other than oxides and halides in our tests, it told rightly whether a magnet has a net moment or is an antiferromagnet in 82 of 96, made strong magnets' net moments 14% too large on average, and gave moments to 13 of 22 that have no magnetic order. Its competing phases and elements may have used any of our builds. Put on one zero, their energies agreed within 0.13 meV per atom in nine of ten, but about one magnetic run in fifty ended in another state."}, "notes": ["The moments are spins alone, and a site's is that within a sphere whose radius is about 0.4 of its atom's shortest bond.", "The values with spin–orbit coupling rest on a further run, with no atom moved and the spins started along c. All the others leave it out.", "Plain r²SCAN's moments in the antiferromagnetic metals that we tested were about right where the measured ones are large, but 1 to 2 μB too high where those are about 2 μB or less. Plain r²SCAN also gives moments, small or large, to many metals that have no magnetic order."], "caution": "Some of these results are doubtful; see the notes after them.", "structure": {"cell": {"a": 3.871, "c": 11.658}, "sites": [["Mg", "1a", 0, 0, 0], ["Ni", "2g", 0, 0, 0.3381], ["Pt", "1c", 0.5, 0.5, 0], ["Pt", "2e", 0, 0.5, 0.5], ["Pt", "2h", 0.5, 0.5, 0.3349], ["Pt", "4i", 0, 0.5, 0.1717]], "relaxed_in": "r²SCAN", "starting_structure": "a calculated one from the Alexandria database"}, "values": {"magnetic_order": "antiferromagnetic", "kind_of_order_is_decided_in_this_method": true, "net_moment_μB_per_formula_unit": 0.0, "site_moments_μB": {"Ni": [1.03, -1.03]}, "with_spin_orbit": {"sizes_of_spin_moments_μB": {"Ni": 0.99}}, "without_it_on_the_same_k_points": {"sizes_of_spin_moments_μB": {"Ni": 1.03}}, "list_of_orders": [{"order": "the ground state's order (spins opposed in all of the Ni–Ni pairs at 3.74 Å, all at 3.88 Å and none at 7.89 Å)", "energy_meV_per_magnetic_atom": -10.2}, {"order": "spins opposed in all of the Ni–Ni pairs at 3.74 Å, all at 3.88 Å and all at 7.89 Å", "energy_meV_per_magnetic_atom": -8.4}, {"order": "spins opposed in none of the Ni–Ni pairs at 3.74 Å, none at 3.88 Å and all at 7.89 Å", "energy_meV_per_magnetic_atom": -0.2}, {"order": "parallel spins", "energy_meV_per_magnetic_atom": 0}]}, "ground_state": {"method": "r²SCAN", "program": "dft", "energy_above_hull_meV_per_atom": 13}, "notes_on_the_results": {"notes": ["By their coarse meshes of k-points, the list's energies can be several meV off.", "Spins are opposed in all of the Ni–Ni pairs at 3.78 Å and in all at 3.87 Å.", "This is the lowest state found from 13 collinear starts. The list's distances and energies, per Ni, are from rougher runs with fewer k-points, on the structure relaxed from parallel spins. With the two compared states relaxed and with the full k-points, this state lies 14.2 meV per Ni below parallel spins. The list leaves out further states, from +21 up."]}}